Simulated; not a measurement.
{"formula": "La5Zn4Ga", "space_group": "P4/mmm", "property": "electric field gradients and quadrupole couplings", "method": {"name": "r²SCAN", "program": "dft", "known_error": "In our tests on 74 crystals, none a known magnet or with a U, 83 quadrupole couplings lay typically 10% from the measured ones, but small ones can be far off, and in four salts with nearly degenerate d orbitals Fe's Mössbauer splittings were mostly 1.6 to 3 times too large."}, "notes": ["The gradients are for atoms at rest. Vzz is the tensor's principal value of largest size. A coupling is the size of eQVzz/h, for the isotope's tabulated quadrupole moment Q (Stone, IAEA, INDC(NDS)-0833, 2021). A site's number counts its element's sites in the structure's order.", "The gradients are those of the magnetic state, whose order, uneven filling of the orbitals or slight distortion can give a site a gradient or an asymmetry that the structure's symmetry forbids. Where it makes a site's atoms differ, the largest is given. An NQR line leaves out the hyperfine field of that order, which would split it."], "caution": "The crystal's structure or ground state is in some doubt; see the notes after the results.", "structure": {"cell": {"a": 3.751, "c": 18.878}, "sites": [["La", "1a", 0, 0, 0], ["La", "2g", 0, 0, 0.199], ["La", "2g", 0, 0, 0.3999], ["Zn", "2h", 0.5, 0.5, 0.1003], ["Zn", "2h", 0.5, 0.5, 0.2976], ["Ga", "1d", 0.5, 0.5, 0.5]], "relaxed_in": "r²SCAN", "starting_structure": "a calculated one from the Alexandria database"}, "values": {"sites": {"La1": {"Vzz_1e21_V_per_m2": -0.55, "asymmetry": 0.0, "isotope": "139La", "quadrupole_coupling_size_MHz": 2.72, "highest_NQR_line_MHz": 0.583}, "La2": {"Vzz_1e21_V_per_m2": -0.71, "asymmetry": 0.0, "isotope": "139La", "quadrupole_coupling_size_MHz": 3.54, "highest_NQR_line_MHz": 0.758}, "La3": {"Vzz_1e21_V_per_m2": -1.18, "asymmetry": 0.0, "isotope": "139La", "quadrupole_coupling_size_MHz": 5.88, "highest_NQR_line_MHz": 1.26}, "Zn1": {"Vzz_1e21_V_per_m2": -0.3, "asymmetry": 0.0, "isotope": "67Zn", "quadrupole_coupling_size_MHz": 0.887, "highest_NQR_line_MHz": 0.266}, "Zn2": {"Vzz_1e21_V_per_m2": 0.58, "asymmetry": 0.0, "isotope": "67Zn", "quadrupole_coupling_size_MHz": 1.71, "highest_NQR_line_MHz": 0.512}, "Ga": {"Vzz_1e21_V_per_m2": -3.27, "asymmetry": 0.0, "Vzz_axis": "along c", "isotope": "69Ga", "quadrupole_coupling_size_MHz": 13.5, "highest_NQR_line_MHz": 6.75}}}, "ground_state": {"method": "r²SCAN", "program": "dft", "energy_above_hull_meV_per_atom": 19, "magnetic_order": "ferromagnetic", "kind_of_order_is_decided_in_this_method": false}, "notes_on_the_results": {"notes": ["By Löwdin's projections, Ga's p orbital along the axis of Vzz holds 0.83 electrons, and the two across it 0.68 each on average. These counts move charge from anions to cations, so they compare only between sites with like neighbours, and to about 0.03 electron. In our tests an imbalance of under 0.2 electron followed the gradient poorly.", "At La1, La2, La3, Zn1 and Zn2, a coarser mesh of k-points may change the gradient by up to a quarter, or by 0.04 × 10²¹ V/m² where it is small.", "The remaining notes are on the crystal's structure and ground state.", "The magnetic order is undecided, since the lowest states are too close to rank with confidence. DFT often gives a metal weak moments that the real one lacks, so this one's may not be real."]}, "run_times": {"this_property": ["r²SCAN single point with electric field gradients, 2 runs (10 atoms, spin-polarised): 47 s (864 k-points) and 71 s (1,452 k-points) on 16 vCPUs (AMD EPYC).", "r²SCAN single point (10 atoms, 507 k-points, spin-polarised): 37 s on 16 vCPUs (AMD EPYC).", "Together these used 41 vCPU-minutes."]}}